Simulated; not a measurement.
{"formula": "Mg2MnMoO6", "space_group": "P1", "property": "effective masses", "method": {"name": "r²SCAN+U without spin–orbit coupling or phonons, as the bare bands' conductivity masses, averaged over each edge's carriers at 300 K", "program": "The DFT code and BoltzTraP2 26.3.1", "known_error": "We have no test on magnets, whose masses depend strongly on the functional and the U."}, "notes": ["A carrier's mass is the harmonic mean over directions.", "The distance to the next band is the least at one k-point, among the states within 0.1 eV of the edge.", "A density-of-states mass is that of one band with both spins which would hold as many carriers.", "The moments are held in their order, which a real crystal may have lost at 300 K. Another order, even of nearly the same energy, can halve or double a heavy mass.", "These masses can depend strongly on the U, and with the same U two codes differed by a quarter in one of our tests. Real carriers in such a crystal may hop as small polarons, which are left out.", "Coordinates of k are in the reciprocal axes of the conventional cell.", "The remaining notes are on the crystal's structure and ground state.", "The gap in r²SCAN+U may be too narrow, but a U on Mo or W can also open a gap in a crystal that is really a metal.", "r²SCAN+U can choose the wrong magnetic order, or give one to a crystal that really has none."], "caution": "Some of these results are doubtful; see the notes after them.", "structure": {"cell": {"a": 5.067, "b": 5.109, "c": 5.426, "alpha": 117.69, "beta": 90.26, "gamma": 118.12}, "sites": [["Mg", "1a", 0, 0, 0], ["Mg", "1a", 0.4868, 0.0056, 0.5094], ["Mn", "1a", 0.2034, 0.4277, 0.633], ["Mo", "1a", 0.6992, 0.4152, 0.1282], ["O", "1a", 0.0787, 0.5165, 0.3435], ["O", "1a", 0.3003, 0.237, 0.8261], ["O", "1a", 0.4054, 0.2361, 0.3294], ["O", "1a", 0.6033, 0.949, 0.8453], ["O", "1a", 0.7729, 0.8578, 0.2989], ["O", "1a", 0.915, 0.5133, 0.8272]], "relaxed_in": "r²SCAN+U (U = 1.7 eV on Mn and 2.7 eV on Mo)", "starting_structure": "a calculated one from the Alexandria database"}, "values": {"electron_mass_mₑ": 1.7, "electron_masses_by_direction_mₑ": {"at 18° from [10−1]": 0.83, "at 21° from the normal to the bc plane": 2.5, "at 14° from b": 8.6}, "electron_density_of_states_mass_mₑ": 2.4, "effective_density_of_conduction_states_at_300_K_per_cm3": 9.4e+19, "conduction_bottom_at": "near k = (0.29, −0.61, 0.4)", "distance_to_the_next_conduction_band_of_its_spin_eV": 0.68, "distance_to_the_conduction_bottom_of_the_other_spin_eV": 1.2, "hole_mass_mₑ": 1.6, "hole_masses_by_direction_mₑ": {"at 6° from c": 0.96, "at 16° from a": 2.5, "at 16° from the normal to the ac plane": 2.5}, "hole_density_of_states_mass_mₑ": 1.6, "effective_density_of_valence_states_at_300_K_per_cm3": 5.3e+19, "valence_top_at": "near k = (−0.28, 0.07, 0.53)", "distance_to_the_next_valence_band_of_its_spin_eV": 0.81, "distance_to_the_valence_top_of_the_other_spin_eV": 2.0}, "ground_state": {"method": "r²SCAN+U", "program": "dft", "energy_above_hull_meV_per_atom": 50, "magnetic_order": "ferromagnetic"}, "notes_on_the_results": {"notes": ["The gap of these bands, 0.62 eV, is well under HSE06's, 1.21, but HSE06 can overstate the gaps of such compounds, so either may be the nearer."]}, "run_times": {"this_property": ["r²SCAN+U single point with band energies, 6 runs (10 atoms, 384 k-points, spin-polarised): from 20 s (bands at 2 k-points) to 46 s (bands at 256 k-points) on 16 vCPUs (AMD EPYC), summing to 3.1 min.", "BoltzTraP2, band interpolation and Boltzmann transport (10 atoms, 2 bands, 756 irreducible k-points): 17 s on 4 vCPUs (Intel Xeon).", "Together these used 51 vCPU-minutes."]}}